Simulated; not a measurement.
{"film": "amorphous Ta₂O₅", "guest": "Ta", "method": "Plane-wave PAW DFT in our DFT code, at Γ, in fixed periodic cells with one added atom of the guest. Many starts were proposed by a learned potential, and r²SCAN found every structure here, with a cutoff of 330 eV, coarse grids and a held total spin. Energies are single points at those structures, with a free spin and the program's search for lower electronic states, in r²SCAN, r²SCAN+rVV10 and PBEsol at 570 eV, and in HSE06 and DD-PBE0 at 510 eV. (The cutoffs are smooth, and the program's warnings quote their upper ends, 10% higher.) Another method may prefer another site, spin or path than r²SCAN's. DD-PBE0 is PBE0 with 1/ε∞ of exact exchange, here 0.23. A full shell with a wide gap was tested for a magnetic state only in r²SCAN. There is no spin–orbit coupling, and no thermal or zero-point term. A cell's highest filled and lowest empty Kohn–Sham levels are given where they lie at the guest, shifted for its images, which can put them outside the gap.", "cells": "The film is modelled by 6 periodic cells, with no surface, which were chosen from 8 for a low energy and a wide gap. First the learned potential PET-MAD-S 1.6 quenched them from the melt at a median rate of about 70 K/ps, with springs to keep hot anions from pairing. r²SCAN, in an earlier build of our DFT code, then aged each by keeping whichever of over 100 local disturbances lowered it, and r²SCAN+rVV10 relaxed it to zero stress. This record uses 3 of them.", "check_against_measurements": "We found no measured energy of solution or charge level to check these against. Ten ions' bonds in silica, two silicate glasses and As₂Se₃ were a mean of 3.7% from those in X-ray absorption, and mostly too long, which missed our mark of 3%. The measured ions have compensating charges nearby, which these lack, and six are in a glass of another composition.", "known_errors": "Cells scatter by a median 0.14 eV, and in 10 trials another seed's first search moved the stablest energy by a mean of 0.15 eV (each about 6% of a typical one), and at worst by 0.65 eV. In cells four times as large, 9 energies at charge +1 moved by a mean of 0.02 eV (about 1%), 16 at +2 by 0.10 eV (2%), and 10 at higher charges by 0.25 eV (5%), and at worst by 0.53 eV. About a tenth of charged sites have a potential that is centred away from the guest, and can be further off. VASP's r²SCAN, at the same structures, differed from 21 energies of solution by a mean of 0.04 eV (1.5%). A search twice as hard found a site over 0.1 eV lower for 16 of 81 charges, and ended that much higher for 3. Real films have rarer and deeper sites, and other defects, than a few small cells do, and their density may differ.", "film_alone": {"atoms_in_a_cell": {"O": 75, "Ta": 30}, "density_g_per_cm3": 7.82, "r²SCAN_permittivity_at_Γ_as_a_median_of_three_cells": {"static": 22.33, "optical": 4.35}, "gap_at_Γ_eV": {"r²SCAN": 3.74, "r²SCAN+rVV10": 3.73, "PBEsol": 3.27, "HSE06": 4.81, "DD-PBE0": 5.39}}, "definitions": "An energy of solution is that of moving one atom from its own crystal (bcc Ta, relaxed in each semilocal method on a dense mesh), or from the vacuum, to the lowest site found in a cell. Any electrons go to or from the middle of that method's gap. A real contact sets another Fermi level, and each eV higher adds the charge × 1 eV, so a negative energy needn't mean that the metal dissolves. A charge is the whole cell's, and needn't be the guest's oxidation state. Its images are corrected by Kumagai and Oba's scheme. Charges from 0 to +5 were tried. A learned potential relaxed over 100 starts in a cell, in its voids and its bonds, and at each charge r²SCAN relaxed the lowest few and some others. In cell 1 r²SCAN also started from low sites found there for Sn, W and Ru. In cell 2 r²SCAN also started from low sites found there for Mo, W and V. In cell 3 r²SCAN also started from low sites found there for Mg, Mo and Ir. The guest replaces no atom, so a slow reaction with the film could end lower. A charge has values only if r²SCAN leaves no loose electron, hole or spin in the film in at least half of the cells, though the film's own bonds may take up or give a pair of electrons. A level under 0 or over the gap lies in a band. Two of the film's atoms count as bonded up to 0.33 Å over their covalent radii's sum, unless both are Si, Ge, B or P and they share two or more N, O or C neighbours. A bond is listed as broken or made only if their distance also changes by over 0.5 Å, and a metal's contacts with metals, Si or Ge aren't listed.", "stablest_charge_at_mid-gap": {"r²SCAN": "+5", "r²SCAN+rVV10": "+5", "PBEsol": "+5", "HSE06": "+5", "DD-PBE0": "+5"}, "its_mean_energy_of_solution_eV": {"from_its_crystal": {"r²SCAN": -6.36, "r²SCAN+rVV10": -6.49, "PBEsol": -5.89}, "from_the_free_atom": {"r²SCAN": -14.28, "r²SCAN+rVV10": -14.79, "PBEsol": -14.82, "HSE06": -14.9, "DD-PBE0": -14.83}}, "references'_moments_μB": {"the_free_atom": 3.0}, "mean_charge_levels_over_the_valence_edge_eV": {"r²SCAN": {"+5/+1": 3.22}, "r²SCAN+rVV10": {"+5/+1": 3.2}, "PBEsol": {"+5/+1": 2.86}, "HSE06": {"+5/+1": 4.03}, "DD-PBE0": {"+5/+1": 4.29}}, "methods_agree_on": {"the_stablest_charge": true, "the_sign_from_its_crystal": true, "the_sign_from_the_free_atom": true}, "by_charge": {"+1": {"mean_from_its_crystal_eV": {"r²SCAN": -0.96, "r²SCAN+rVV10": -1.15, "PBEsol": -1.0}, "mean_from_the_free_atom_eV": {"r²SCAN": -8.87, "r²SCAN+rVV10": -9.46, "PBEsol": -9.94, "HSE06": -8.43, "DD-PBE0": -8.44}, "r²SCAN_lowest_sites": {"cell 1": {"from_its_crystal_eV": -1.29, "charge_correction_in_that_eV": 0.13, "film's_bonds_changed": {"broken": {"Ta–O": 6}, "made": {"Ta–O": 10}}, "neighbours_Å": "O 1.91, O 1.99, O 2.01, O 2.16, O 2.19, O 2.43, Ta 2.63", "guest's_Bader_charge_e": 2.27, "cell's_moment_μB": 0, "highest_filled_level": {"over_the_film's_valence_edge_eV": 3.16, "share_on_the_guest": 0.18}, "atoms_within_3.6_Å_of_the_guest_xyz": "O 1.03 -1.42 -0.74; O 0.04 0.46 1.93; O -0.44 0.85 -1.77; O 1.55 1.45 -0.39; O -0.95 -1.64 1.09; O -1.44 1.93 0.30; Ta -2.38 0.67 -0.91; Ta 0.94 2.26 -2.15; Ta -2.04 -2.55 -0.29; Ta -1.18 -0.90 2.93; O -3.35 -1.07 -0.38"}, "cell 2": {"from_its_crystal_eV": -0.73, "charge_correction_in_that_eV": 0.14, "film's_bonds_changed": {"broken": {"Ta–O": 10}, "made": {"Ta–O": 9}}, "neighbours_Å": "O 1.93, O 2.01, O 2.02, O 2.07, O 2.12, O 2.20, O 2.75", "guest's_Bader_charge_e": 2.67, "cell's_moment_μB": 0, "atoms_within_3.6_Å_of_the_guest_xyz": "O 0.40 -0.73 -1.74; O 1.10 -1.41 0.92; O -1.47 -1.16 0.74; O 0.40 1.91 -0.67; O -1.72 0.70 -1.02; O -1.00 1.24 1.51; O 2.66 0.69 -0.03; Ta 2.54 -0.23 1.81; Ta -1.34 2.71 -1.31; Ta 0.27 1.46 2.96; Ta -2.49 -0.04 2.19; O 1.74 2.25 1.82; O -0.77 -0.42 3.35; Ta 2.26 2.74 -0.09"}, "cell 3": {"from_its_crystal_eV": -0.85, "charge_correction_in_that_eV": 0.14, "film's_bonds_changed": {"broken": {"Ta–O": 5}, "made": {"Ta–O": 7}}, "neighbours_Å": "O 1.93, O 2.00, O 2.03, O 2.14, O 2.28, Ta 2.78", "guest's_Bader_charge_e": 2.21, "cell's_moment_μB": 0, "highest_filled_level": {"over_the_film's_valence_edge_eV": 2.56, "share_on_the_guest": 0.33}, "atoms_within_3.6_Å_of_the_guest_xyz": "O 1.53 -0.97 -0.66; O -1.46 1.33 0.37; O 0.99 0.77 1.59; O -1.11 -0.27 -1.81; O 0.60 1.69 -1.41; Ta -1.06 -2.43 0.84; Ta 0.05 -0.50 2.90; O -1.49 0.60 2.86; Ta -0.91 1.68 -2.73; O -2.83 -1.77 0.81; O -1.14 -3.18 -1.12"}}}, "+5": {"mean_from_its_crystal_eV": {"r²SCAN": -6.36, "r²SCAN+rVV10": -6.49, "PBEsol": -5.89}, "mean_from_the_free_atom_eV": {"r²SCAN": -14.28, "r²SCAN+rVV10": -14.79, "PBEsol": -14.82, "HSE06": -14.9, "DD-PBE0": -14.83}, "r²SCAN_lowest_sites": {"cell 1": {"from_its_crystal_eV": -6.05, "charge_correction_in_that_eV": 1.55, "film's_bonds_changed": {"broken": {"Ta–O": 6}, "made": {"Ta–O": 10}}, "neighbours_Å": "O 1.84, O 1.89, O 1.92, O 1.97, O 2.15, O 2.38", "guest's_Bader_charge_e": 3.02, "cell's_moment_μB": 0, "atoms_within_3.6_Å_of_the_guest_xyz": "O 1.08 -1.41 -0.49; O -1.22 0.01 -1.44; O -0.06 0.40 1.87; O 1.25 1.42 -0.54; O -1.20 -1.53 0.92; O -1.55 1.76 0.34; Ta -2.82 1.05 -0.93; Ta -1.41 -0.93 2.89; Ta 0.82 2.40 -2.35; O -0.69 3.08 -1.56; Ta -2.35 -2.66 -0.24; O -3.42 -0.97 -0.43"}, "cell 2": {"from_its_crystal_eV": -6.6, "charge_correction_in_that_eV": 1.14, "film's_bonds_changed": {"broken": {"Ta–O": 27}, "made": {"Ta–O": 24}}, "neighbours_Å": "O 1.90, O 1.90, O 1.90, O 2.06, O 2.12, O 2.29", "guest's_Bader_charge_e": 3.04, "cell's_moment_μB": 0, "atoms_within_3.6_Å_of_the_guest_xyz": "O 0.85 0.13 1.69; O 0.44 1.80 -0.43; O 1.38 -0.74 -1.07; O -1.54 -0.37 -1.32; O -1.42 0.87 1.31; O 0.05 -2.20 0.63; Ta -0.20 1.14 3.03; Ta 1.91 -2.46 1.26; O 3.13 -1.13 1.06; O 3.17 1.64 -0.14; O -3.56 0.42 0.20"}, "cell 3": {"from_its_crystal_eV": -6.43, "charge_correction_in_that_eV": 1.35, "film's_bonds_changed": {"broken": {"Ta–O": 4}, "made": {"Ta–O": 4}}, "neighbours_Å": "O 1.84, O 1.87, O 1.91, O 1.92, O 2.18", "guest's_Bader_charge_e": 3.05, "cell's_moment_μB": 0, "atoms_within_3.6_Å_of_the_guest_xyz": "O 1.56 0.37 0.90; O 0.30 -0.27 -1.83; O -1.55 -0.26 1.09; O -0.48 1.84 -0.28; O 0.12 -2.17 0.21; O 2.64 -1.53 -0.37; O -2.30 -2.03 -0.89; O -2.83 0.30 -1.91; Ta 3.47 0.11 0.16; Ta -2.97 0.59 1.94"}}}}, "charges_with_no_value": {"0": "In r²SCAN an electron lies in the film, away from the guest, in most or all of the cells.", "+2": "In r²SCAN an electron lies in the film, away from the guest, in most or all of the cells.", "+3": "In r²SCAN an electron lies in the film, away from the guest, in most or all of the cells.", "+4": "In r²SCAN an electron lies in the film, away from the guest, in most or all of the cells."}, "doubts": ["Some of these results are doubtful; see the notes after them."], "notes_on_the_results": {"doubts": ["At charge +1 in cell 2, in r²SCAN, r²SCAN+rVV10, PBEsol, HSE06 and DD-PBE0, an electron lies in the film, away from the guest."]}, "run_times": ["the guest's starting places, by geometry alone, 3 runs: 5 to 6 s each on 4 vCPUs (AMD EPYC 9755).", "relaxations with a learned potential, and not DFT, 36 runs (106 atoms): 5 to 23 s each on one shared H100.", "relaxations at each charge, in r²SCAN at the searches' cutoff, in our DFT code, 3 runs (106 atoms): 89 to 159 s each on one H100.", "relaxations at each charge, in r²SCAN at the searches' cutoff, in our DFT code, 16 runs (106 atoms): 174 to 3,073 s each on 4 vCPUs (AMD EPYC, AMD EPYC 9755, Intel Xeon).", "relaxations of the film with the guest taken out, in r²SCAN at the searches' cutoff, in our DFT code, 11 runs (105 atoms): 103 to 992 s each on 4 vCPUs (AMD EPYC 9755).", "single points in r²SCAN, with the search for lower states, in our DFT code, 11 runs (105 atoms): 116 to 671 s each on 8 vCPUs (AMD EPYC 9755).", "single points in r²SCAN, then r²SCAN+rVV10, then PBEsol, with the search for lower states, in our DFT code, 15 runs (105 to 106 atoms): 105 to 1,026 s each on 8 vCPUs (AMD EPYC, AMD EPYC 9755).", "single points in HSE06, then DD-PBE0, with the search for lower states, in our DFT code, 3 runs (105 atoms): 15 to 18 s each on one H200.", "single points in HSE06, then DD-PBE0, with the search for lower states, in our DFT code, 12 runs (106 atoms): 17 to 77 s each on one H100.", "the free atom in r²SCAN, in our DFT code (1 atoms): 185 s on 8 vCPUs (Intel Xeon).", "the free atom in r²SCAN+rVV10, in our DFT code (1 atoms): 312 s on 8 vCPUs (Intel Xeon).", "the free atom in PBEsol, in our DFT code (1 atoms): 91 s on 8 vCPUs (AMD EPYC).", "the free atom in HSE06, in our DFT code (1 atoms): 146 s on 8 vCPUs (AMD EPYC).", "the free atom in DD-PBE0, in our DFT code (1 atoms): 282 s on 8 vCPUs (Intel Xeon).", "the guest's own crystal, relaxed in r²SCAN, in our DFT code (1 atoms): 25 s on 8 vCPUs (Intel Xeon).", "the guest's own crystal, relaxed in r²SCAN+rVV10, in our DFT code (1 atoms): 25 s on 8 vCPUs (Intel Xeon).", "the guest's own crystal, relaxed in PBEsol, in our DFT code (1 atoms): 19 s on 8 vCPUs (AMD EPYC)."]}